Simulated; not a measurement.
{"formula": "K2Sr3Mn2(P2O7)3", "space_group": "P2_1", "property": "orbital make-up of the electronic states", "method": {"name": "r²SCAN+U (U = 1.7 eV on Mn), with Löwdin's projections of the states", "program": "our DFT code", "known_error": "In our tests on eleven compounds of Cr to Ni, VASP's U, which acts on other orbitals than our DFT code's, gave the d states 1 to 9 points more of the valence edge, in one made the lowest empty state another band's, and moved the d states' centre up by up to 0.4 eV and the anion's p down by up to 0.6 in the five where those were compared, while another choice of orbitals often changes a share by 10 to 60% of itself."}, "notes": ["Our DFT code projects the states on free atoms' orbitals, made orthogonal by Löwdin's method, and our own script averages over energy, so counts and shares are approximate.", "A shell's centre is the mean energy of the middle 80% of its filled states, over all its element's atoms, and its marks are the means around their 10% and 90% points. Its count includes its share of the bonds, so a formally empty shell has one too.", "What a shell has below the lowest energy that is counted, as in the 2s bands of N, O and F, is left out, so its count can be short.", "Energies are from the valence-band top, and states are counted down to −12 eV, or −17 for K 3p. A shell may have gaps between its marks, so its centre is a mean and needn't be a level. Weight in a distant band can pull a mark far out, and the centre too.", "The U lowers the filled states of the shell that it acts on and raises the empty ones, so these figures depend on its size.", "The shares of the highest filled and the lowest empty state are means over any states that are degenerate with them. Those within 0.3 eV can differ, since a flatter band nearby can outweigh that state.", "The empty d shell of Sr is projected on for the shares, and not for the counts.", "The d shell of Sr is wide enough to take in part of the neighbours' states, so its weight in the filled states can be too high.", "The remaining notes are on the crystal's structure and ground state.", "In our tests on oxides of divalent Mn or Ni, the gap in r²SCAN with a U was mostly too narrow, by up to 1.8 eV.", "r²SCAN+U can choose the wrong magnetic order, or give one to a crystal that really has none."], "caution": "Some of these results are doubtful; see the notes after them.", "structure": {"cell": {"a": 13.263, "b": 5.347, "c": 13.775, "beta": 99.91}, "sites": [["K", "2a", 0.0579, -0.007, 0.4154], ["K", "2a", 0.0667, 0.5442, 0.8962], ["Sr", "2a", 0.253, 0.9939, 0.1471], ["Sr", "2a", 0.2791, 0.547, 0.6641], ["Sr", "2a", 0.4897, 0.5131, 0.2479], ["Mn", "2a", 0.2695, 0.5388, 0.3807], ["Mn", "2a", 0.2855, 0.0043, 0.873], ["P", "2a", 0.0915, 0.5491, 0.1884], ["P", "2a", 0.0926, 0.0525, 0.7075], ["P", "2a", 0.3084, 0.4991, 0.0199], ["P", "2a", 0.3097, 0.0483, 0.5287], ["P", "2a", 0.4219, 0.0409, 0.3691], ["P", "2a", 0.4417, 0.5002, 0.8773], ["O", "2a", 0.0275, 0.067, 0.7982], ["O", "2a", 0.0272, 0.9502, 0.6162], ["O", "2a", 0.0946, 0.6993, 0.0959], ["O", "2a", 0.1152, 0.2732, 0.184], ["O", "2a", 0.1284, 0.3201, 0.6986], ["O", "2a", 0.1554, 0.6828, 0.2775], ["O", "2a", 0.1811, 0.8782, 0.7524], ["O", "2a", 0.25, 0.2669, 0.9773], ["O", "2a", 0.2467, 0.277, 0.4894], ["O", "2a", 0.2555, 0.803, 0.4962], ["O", "2a", 0.2586, 0.7402, 0.9777], ["O", "2a", 0.3259, 0.4965, 0.1309], ["O", "2a", 0.3421, 0.0615, 0.6387], ["O", "2a", 0.3516, 0.2463, 0.3176], ["O", "2a", 0.3796, 0.7855, 0.3325], ["O", "2a", 0.3793, 0.2847, 0.823], ["O", "2a", 0.3947, 0.7452, 0.8329], ["O", "2a", 0.4155, 0.0561, 0.4844], ["O", "2a", 0.4224, 0.4882, 0.9895], ["O", "2a", 0.4462, 0.9777, 0.1252], ["O", "2a", 0.4686, 0.582, 0.6421]], "relaxed_in": "r²SCAN+U (U = 1.7 eV on Mn)", "starting_structure": "a measured one from the Crystallography Open Database"}, "values": {"filled_shells": {"K 3p": {"electrons_per_atom": 6.0, "centre_eV": -12.01, "lower_mark_eV": -12.1, "upper_mark_eV": -11.9}, "Mn 3d": {"electrons_per_atom": 5.2, "centre_eV": -1.98, "lower_mark_eV": -4.8, "upper_mark_eV": -0.3}, "P 3p": {"electrons_per_atom": 1.1, "centre_eV": -6.01, "lower_mark_eV": -9.5, "upper_mark_eV": -3.2}, "O 2p": {"electrons_per_atom": 5.1, "centre_eV": -3.69, "lower_mark_eV": -7.1, "upper_mark_eV": -1.4}}, "shares_within_0.3_eV_of_the_valence_band_top_percent": {"Mn 3d": 58, "O 2p": 36, "P 3p": 1, "the rest": 5}, "shares_within_0.3_eV_of_the_conduction_band_bottom_percent": {"Mn 3d": 8, "O 2p": 3, "Sr 4d": 3, "P 3p": 1, "the rest": 86}, "shares_of_the_highest_filled_state_percent": {"Mn 3d": 58, "O 2p": 36, "P 3p": 1, "the rest": 5}, "shares_of_the_lowest_empty_state_percent": {"Mn 3d": 4, "Sr 4d": 2, "O 2p": 1, "the rest": 91}}, "ground_state": {"method": "r²SCAN+U", "program": "our DFT code", "energy_above_hull_meV_per_atom": 6, "magnetic_order": "antiferromagnetic"}, "notes_on_the_results": {"notes": ["The highest energy at which K 3p holds most of the states is −11.93 eV, and the next band begins 1.20 eV above that.", "The rest of the states lies in shells that aren't named, such as most elements' outer s, or in no orbital, as between the atoms. At the conduction-band bottom it is so large that the named shells are a poor description. Most metals' empty p shells aren't projected on, so their neighbours' counts and shares take in part of that weight."]}, "run_times": {"this_property": ["Our DFT code, r²SCAN+U single point with density of states, 2 runs (136 atoms, 3×3×3 k-mesh, 120-point k-mesh for the density of states, spin-polarised): 84 to 94 min each on 32 vCPUs (AMD EPYC).", "Of these, the runs added for the analysis of the shells (methods run: r²SCAN+U) used 50 vCPU-hours.", "Of these, the runs added for the analysis of the band edges (methods run: r²SCAN+U) used 45 vCPU-hours.", "A calculation may also rest on runs that weren't added for it."]}}